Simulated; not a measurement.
{"formula": "Ca3MoO6", "space_group": "R-3", "property": "Seebeck coefficient against doping and temperature", "of": {"carriers": "electrons"}, "method": {"name": "Boltzmann equation at a constant relaxation time, on r²SCAN's bands with spin–orbit coupling", "program": "The DFT code and BoltzTraP2 26.3.1"}, "notes": ["BoltzTraP2 interpolated the bands from 100 k-points that symmetry leaves distinct, and misses further points near the edges by about 2 meV.", "Each mass is that of one parabolic band with as many electrons and the same conductivity or Seebeck coefficient.", "The values without an axis are for grains of all orientations side by side.", "While one sign of carrier conducts, the coefficient depends on how the relaxation time changes with energy, and not on its length. The second set of values has scattering in proportion to the density of states, which in doped crystals missed measurements by more, nearly always falling short, and sometimes had the wrong sign.", "Doping only moves the Fermi level in the static crystal's bands, which is crude at 10²¹ per cm³. Phonon drag and polarons are left out, and whether the crystal can be so doped or so heated isn't calculated.", "The remaining notes are on the crystal's structure and ground state.", "The gap in r²SCAN is typically 20 to 30% too narrow, by our tests."], "caution": "Some of these results are doubtful; see the notes after them.", "structure": {"cell": {"a": 9.346, "c": 10.939}, "sites": [["Ca", "18f", 0.0422, 0.2699, 0.2047], ["Mo", "3a", 0, 0, 0], ["Mo", "3b", 0, 0, 0.5], ["O", "18f", 0.0264, 0.1776, 0.8962], ["O", "18f", 0.027, 0.1851, 0.4037]], "relaxed_in": "r²SCAN", "starting_structure": "a calculated one from the Alexandria database"}, "values": {"net_doping_per_cm3": [1e+18, 1e+19, 1e+20, 1e+21], "seebeck_coefficient_microvolt_per_K": {"300 K": [-685, -486, -290, -108], "600 K": [-759, -560, -362, -168], "900 K": [-803, -604, -406, -209]}, "seebeck_coefficient_with_scattering_by_density_of_states_microvolt_per_K": {"300 K": [-623, -425, -231, -55], "600 K": [-708, -510, -312, -118], "900 K": [-758, -560, -361, -164]}, "seebeck_coefficient_by_axis_microvolt_per_K": {"a": {"300 K": [-682, -483, -287, -104], "600 K": [-756, -558, -360, -166], "900 K": [-802, -604, -406, -210]}, "c": {"300 K": [-692, -494, -298, -116], "600 K": [-764, -566, -368, -172], "900 K": [-803, -605, -407, -209]}}, "conductivity_over_relaxation_time_1e18_per_ohm_m_s": {"300 K": [0.011, 0.11, 1.0, 8.2], "600 K": [0.0059, 0.059, 0.57, 4.8], "900 K": [0.0036, 0.036, 0.35, 3.2]}, "conductivity_over_relaxation_time_by_axis_1e18_per_ohm_m_s": {"a": {"300 K": [0.011, 0.11, 1.1, 8.5], "600 K": [0.0061, 0.061, 0.6, 5.0], "900 K": [0.0037, 0.037, 0.37, 3.2]}, "c": {"300 K": [0.0092, 0.092, 0.91, 7.6], "600 K": [0.0054, 0.054, 0.53, 4.6], "900 K": [0.0034, 0.034, 0.33, 3.0]}}, "fermi_level_above_the_conduction_band_bottom_eV": {"300 K": [-0.15, -0.09, -0.03, 0.05], "600 K": [-0.36, -0.24, -0.12, 0.01], "900 K": [-0.6, -0.42, -0.24, -0.06]}, "conductivity_mass_in_electron_masses": {"300 K": [2.7, 2.7, 2.7, 3.4], "600 K": [4.8, 4.8, 4.9, 5.8], "900 K": [7.8, 7.8, 7.9, 8.9]}, "seebeck_mass_in_electron_masses": {"300 K": [4.4, 4.4, 4.4, 3.9], "600 K": [3.9, 3.9, 3.9, 3.6], "900 K": [3.7, 3.7, 3.6, 3.5]}, "highest_power_factor_over_relaxation_time_1e10_W_per_m_K2_s": {"300 K": 12, "600 K": 14, "900 K": 14}, "doping_at_that_power_factor_per_cm3": {"300 K": 4e+20, "600 K": 7e+20, "900 K": 1e+21}, "seebeck_coefficient_at_that_power_factor_microvolt_per_K": {"300 K": -175, "600 K": -193, "900 K": -209}, "gap_of_these_bands_eV": 2.98}, "ground_state": {"method": "r²SCAN", "program": "dft", "energy_above_hull_meV_per_atom": 0, "magnetic_order": "none"}, "notes_on_the_results": {"notes": ["The bands have a gap of 2.98 eV, against a gap of 2.99 eV without spin–orbit coupling.", "Within 0.3 eV of their bottom, the conduction bands have minima at the zone-boundary point k = (0.5, 0.5, 0) (3 valleys), at a point near k = (0, 0.17, 1.18) (2 valleys, 0.16 eV higher), at the zone-boundary point k = (0.5, 0.5, 0) (one valley, 0.22 eV higher) and at a point near k = (0.68, −0.63, 0.57) (one valley, 0.29 eV higher). Here k is in the reciprocal axes of the conventional cell. Valleys with a barrier of under 15 meV between them count as one.", "The highest power factor is sought among the dopings of 10¹⁷ to 10²¹ per cm³ that give the coefficient the carriers' own sign, and leave the Fermi level within 0.5 eV of the gap. At 900 K it is still rising at one of those limits."], "on_the_method": {"known_error": "In our only tests with gaps over 1 eV in r²SCAN, on three oxides and TiCoSb, whose gaps reach 2.2 eV, it fell short of all 14 measured coefficients, typically by a third."}}, "run_times": {"this_property": ["r²SCAN+SOC single point with band energies, 2 runs (20 atoms, 54 k-points): 17 s (bands at 26 k-points) and 86 s (bands at 106 k-points) on 16 vCPUs (AMD EPYC).", "BoltzTraP2, band interpolation and Boltzmann transport (20 atoms, 23 bands, 100 irreducible k-points): 4 s on 4 vCPUs (AMD EPYC).", "BoltzTraP2, band interpolation and search for valleys (20 atoms, 23 bands, 100 irreducible k-points): 2 s on 4 vCPUs (AMD EPYC).", "Together these used 28 vCPU-minutes."]}}